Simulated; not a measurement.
{"formula": "Y6AlS4", "space_group": "Cmcm", "property": "Bader charges", "method": {"name": "r²SCAN, with Bader's analysis of an all-electron density by linearised augmented plane waves (LAPW), on the structure that was relaxed by PAW", "program": "The DFT code, after a first analysis in the DFT code", "known_error": "LAPW is used since a first analysis by PAW showed a very flat density between the atoms. There a small change of the density can create, remove or multiply the electrons outside the atoms, and the DFT code warns that even a small error or strain can change an atom's charge by over 1 e. We give no figure for LAPW's own error, and these values are for one functional, one volume and one k-mesh, and for its default basis. A larger basis can still change or remove a faint maximum."}, "notes": ["Sites are numbered by element in the order of the structure's list, and are given only where an element's atoms differ by 0.05 e or more.", "A Bader charge is not an oxidation state: in a salt it's usually smaller, and in an alloy it also counts how the atoms share the space.", "Our own script averages the atoms' charges, and gives any maximum of the density on a bond between two like atoms of a non-metal or metalloid to those atoms.", "Electrons between the atoms, as in an electride, count as an atom's unless the density has a maximum there."], "values": {"mean_charges_e": {"Y": 1.54, "Al": -2.22, "S": -1.72}, "charges_of_unlike_sites_e": {"Y1": 1.75, "Y2": 1.33, "Y3": 1.68, "Y4": 1.41}, "mean_basin_volumes_Å3": {"Y": 17.5, "Al": 41.0, "S": 26.9}, "electrons_outside_the_atoms_per_formula_unit": 0.17}, "structure": {"cell": {"a": 3.914, "b": 13.043, "c": 20.006}, "sites": [["Y", "4a", 0, 0, 0], ["Y", "4c", 0, 0.1576, 0.25], ["Y", "8f", 0, 0.2716, 0.5861], ["Y", "8f", 0, 0.4555, 0.1613], ["Al", "4c", 0, 0.8332, 0.25], ["S", "8f", 0, 0.0912, 0.1219], ["S", "8f", 0, 0.3617, 0.0391]], "relaxed_in": "r²SCAN", "starting_structure": "a calculated one from the Alexandria database"}, "ground_state": {"method": "r²SCAN", "program": "dft", "energy_above_hull_meV_per_atom": 0, "magnetic_order": "none"}, "notes_on_the_results": {"notes": ["The density has maxima away from the nuclei, whose 0.17 electrons per formula unit belong to no atom.", "Those maxima are faint: on the way to a nearby nucleus the density falls by at most 0.03%. The charges of a formula unit's atoms add up to the electrons outside the atoms, and so depend on them too.", "A run by PAW on the same build, with a cutoff of 700 eV, has 0.17 electrons per formula unit outside the atoms, and the same charges within 0.01 e."]}, "run_times": {"this_property": ["r²SCAN single point with Bader charges (22 atoms, 216 k-points): 28 s on 16 vCPUs (AMD EPYC).", "r²SCAN all-electron LAPW single point with Bader charges (22 atoms, 216 k-points): 6.0 min on 4 vCPUs (Intel Xeon).", "r²SCAN single point with Bader charges (22 atoms, 216 k-points, 700 eV cutoff): 2.1 min on 4 vCPUs (Intel Xeon).", "Together these used 40 vCPU-minutes."]}}